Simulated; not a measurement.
{"material": "amorphous Zr₇₇Si₂₃ oxide", "family": "amorphous high-κ oxides", "design": {"base": "Zr", "second": "Si", "second_percent": 23, "third": null, "third_percent": 0, "fourth": null, "fourth_percent": 0, "nitrogen": 0}, "nominal_atomic_percent": {"O": 66.67, "Si": 7.67, "Zr": 25.67}, "method": "One cell of this glass, which learned potentials quenched from the melt and DFT then relaxed. One cell's values scatter about the glass's. Springs kept the hot anions from pairing. So fast a quench leaves more disorder than a real glass has, and the composition may really crystallise or unmix. VASP then calculated the cells in r²SCAN+rVV10 at one k-point, without spin. A cell counts as relaxed if no force is over 0.15 eV/Å. A learned potential proposes how the ions follow a strain or a field, and directions in which it slides are pinned. That can leave one cell's modulus a fifth too high. The moduli are Voigt's averages, an upper bound. Neighbours are counted within 1.32 times the cation's usual distance to its three nearest anions, and their means are over the cations. The mean bond length averages each kind of bond's median. The formation energy is from the elements' crystals and molecules, whose runs had their own cutoff and k-meshes, with no correction. The electrons' responses are plain r²SCAN's. The spectrum is of independent electrons on a finer mesh, with the empty bands raised by HSE06's shift. Tauc's line is fitted where α is 30,000 to 200,000 per cm, and no gap is given where it ends well below the cells' lowest transitions. The index is at 633 nm, from ε∞ in a finite field, with that spectrum's dispersion.", "check_against_measurements": {"summary": "Against measurements on dense films and bulk glasses of oxides and oxynitrides, this method's mean error, and its root-mean-square error in a change, were: density 1% low and 5% (45 cases); Young's modulus 18% low and 21% (29 cases); index 1% high and 3% (34 cases); dielectric constant κ 3% low and 37% (76 cases); Tauc gap 13% low and 23% (31 cases, and 1 with no value). Over amorphous materials of all sorts, they were 1% high and 2% for 50 bond lengths, and 1% high and 13% for 53 coordination numbers. No formation energy or thermal conductivity was compared.", "properties": {"density": {"bar": "met", "least_change_taken_as_resolved": "12%"}, "Young's modulus": {"bar": "missed, with an error in a change of 21% (23% among films), against a bar of 11% and 64% for predicting no change", "least_change_taken_as_resolved": "26%"}, "refractive index": {"bar": "missed, with an error in a change of 4.1% among films, against a bar of 3.5% and 19% for predicting no change", "least_change_taken_as_resolved": "7%"}, "dielectric constant κ": {"bar": "missed, with an error in a change of 37% (45% among films), against a bar of 15% and 90% for predicting no change", "least_change_taken_as_resolved": "57%"}, "Tauc gap": {"bar": "missed, with an error in a change of 23%, against a bar of 9% and 39% for predicting no change", "least_change_taken_as_resolved": "26%"}, "mean bond length": {"bar": "missed, with an error in a change of 2.7% among films, against a bar of 2% and 22% for predicting no change", "least_change_taken_as_resolved": "4%"}, "mean coordination number": {"bar": "missed, with an error in a change of 13% (15% among films), against a bar of 10% and 69% for predicting no change", "least_change_taken_as_resolved": "17%"}}}, "known_limit": "In the comparison with measurements, five of nine films with much La or Zr had a calculated κ of 1.6 to 1.8 times the measured one, though two of LaLuO₃ had a third too little. So a rise in κ that comes from adding either may not be real.", "atoms_in_the_cell": {"O": 66, "Si": 7, "Zr": 26}, "density_g_per_cm3": 4.887, "youngs_modulus_gpa": 126.296, "mean_coordination": 5.879, "mean_bond_length_angstrom": 2.066, "formation_energy_ev_per_atom": -3.498, "static_dielectric_constant": 19.118, "refractive_index": 2.068, "tauc_gap_ev": 5.326, "bulk_modulus_gpa": 99.971, "shear_modulus_gpa": 48.973, "electronic_dielectric_constant": 4.142, "hse06_gap_between_levels_at_gamma_ev": 5.263, "failures": [], "structure_from_the_learned_potential": {"cubic_cell_side_angstrom": 10.749, "positions_angstrom": {"O": [[7.295, 0.582, 5.645], [9.011, 6.103, 9.652], [5.84, 5.022, 10.068], [2.238, 8.245, 8.481], [3.885, 2.637, 3.455], [0.161, 4.879, 8.21], [1.221, 9.505, 4.786], [3.229, 1.277, 9.568], [6.385, 0.929, 9.659], [7.044, 7.775, 9.582], [7.88, 2.467, 2.889], [6.065, 2.781, 5.048], [3.173, 0.127, 1.352], [7.533, 9.006, 7.059], [7.793, 6.73, 3.781], [3.503, 1.828, 6.346], [7.792, 4.339, 0.607], [6.089, 7.212, 1.564], [8.843, 3.432, 9.005], [6.244, 10.226, 1.045], [4.737, 8.99, 3.083], [10.318, 0.584, 9.62], [5.571, 4.849, 2.622], [3.396, 6.492, 3.9], [2.626, 4.439, 6.834], [1.629, 0.955, 3.523], [7.239, 9.191, 3.24], [1.035, 2.431, 6.713], [8.24, 0.568, 8.107], [1.296, 9.695, 10.35], [8.327, 1.837, 0.241], [9.458, 4.748, 2.88], [8.791, 7.503, 1.517], [1.111, 3.823, 4.318], [1.022, 6.942, 0.081], [3.385, 4.064, 9.414], [5.448, 2.429, 0.779], [5.373, 5.741, 5.25], [2.232, 10.578, 7.479], [10.283, 8.119, 7.123], [5.529, 10.691, 7.178], [9.598, 8.743, 3.783], [0.899, 9.521, 2.085], [9.579, 8.868, 9.616], [7.722, 5.926, 7.213], [9.882, 5.921, 5.233], [1.023, 2.502, 9.173], [2.876, 7.846, 1.817], [10.649, 0.159, 6.937], [7.794, 4.391, 4.873], [2.265, 5.176, 1.934], [10.562, 4.357, 0.056], [6.152, 3.26, 8.015], [5.707, 0.651, 3.335], [1.524, 6.469, 5.892], [9.882, 1.12, 4.478], [4.311, 9.405, 9.73], [4.079, 8.058, 6.405], [9.239, 10.142, 1.269], [9.373, 3.064, 6.378], [3.526, 6.317, 10.153], [2.118, 2.96, 0.814], [3.494, 10.552, 4.89], [4.801, 5.685, 7.761], [0.835, 7.037, 3.273], [0.021, 1.752, 1.625]], "Si": [[8.361, 8.083, 2.996], [8.781, 5.421, 4.164], [7.211, 10.56, 7.082], [9.788, 4.718, 9.362], [5.969, 9.956, 2.617], [2.254, 6.615, 2.72], [4.466, 5.3, 9.282]], "Zr": [[7.228, 6.392, 0.211], [6.468, 4.616, 6.558], [10.1, 1.897, 7.932], [2.059, 2.894, 2.882], [10.354, 0.082, 2.881], [2.813, 8.228, 10.469], [8.236, 0.028, 10.295], [9.215, 3.285, 1.518], [6.85, 3.011, 9.908], [3.848, 9.45, 7.709], [5.419, 6.643, 3.327], [0.626, 4.538, 6.136], [8.268, 2.249, 4.916], [1.836, 4.845, 10.733], [10.501, 8.43, 0.676], [5.077, 1.034, 5.354], [4.744, 0.579, 0.011], [5.763, 2.912, 2.748], [2.778, 9.82, 3.06], [3.545, 6.193, 6.098], [1.364, 1.16, 10.678], [2.731, 2.675, 7.973], [1.597, 0.649, 5.665], [0.208, 7.801, 5.123], [8.413, 7.536, 8.117], [0.479, 9.497, 8.324]]}}, "structure_relaxed_by_dft": {"cubic_cell_side_angstrom": 10.719, "positions_angstrom": {"O": [[7.285, 0.584, 5.614], [8.996, 6.111, 9.669], [5.843, 4.998, 10.036], [2.215, 8.233, 8.417], [3.904, 2.64, 3.44], [0.201, 4.891, 8.252], [1.151, 9.524, 4.724], [3.211, 1.245, 9.528], [6.353, 0.91, 9.614], [7.013, 7.766, 9.588], [7.89, 2.417, 2.895], [6.061, 2.788, 5.018], [3.175, 0.107, 1.347], [7.476, 8.988, 7.045], [7.782, 6.715, 3.767], [3.461, 1.863, 6.271], [7.758, 4.301, 0.639], [6.157, 7.248, 1.61], [8.816, 3.442, 9.004], [6.25, 10.179, 1.027], [4.724, 8.959, 3.075], [10.294, 0.558, 9.613], [5.54, 4.865, 2.59], [3.368, 6.45, 3.882], [2.611, 4.429, 6.835], [1.651, 0.965, 3.484], [7.227, 9.193, 3.259], [0.996, 2.447, 6.735], [8.204, 0.575, 8.101], [1.301, 9.642, 10.318], [8.301, 1.803, 0.243], [9.458, 4.731, 2.853], [8.79, 7.471, 1.511], [1.106, 3.799, 4.338], [1.027, 6.895, 0.058], [3.409, 4.011, 9.375], [5.431, 2.414, 0.769], [5.392, 5.754, 5.229], [2.18, 10.601, 7.442], [10.236, 8.109, 7.104], [5.49, 10.699, 7.141], [9.566, 8.731, 3.766], [0.906, 9.494, 2.059], [9.528, 8.844, 9.598], [7.75, 5.884, 7.221], [9.862, 5.911, 5.21], [1.02, 2.507, 9.192], [2.878, 7.798, 1.783], [10.566, 0.178, 6.924], [7.79, 4.373, 4.831], [2.225, 5.138, 1.916], [10.522, 4.33, 0.089], [6.129, 3.236, 7.985], [5.671, 0.659, 3.298], [1.517, 6.468, 5.883], [9.961, 1.153, 4.519], [4.291, 9.384, 9.656], [4.056, 8.042, 6.354], [9.202, 10.094, 1.305], [9.32, 3.087, 6.403], [3.526, 6.281, 10.096], [2.143, 2.931, 0.809], [3.458, 10.503, 4.901], [4.808, 5.659, 7.72], [0.82, 7.041, 3.245], [0.028, 1.729, 1.626]], "Si": [[8.327, 8.07, 2.97], [8.772, 5.41, 4.129], [7.171, 10.553, 7.061], [9.764, 4.724, 9.37], [5.956, 9.928, 2.603], [2.234, 6.579, 2.694], [4.47, 5.259, 9.238]], "Zr": [[7.221, 6.361, 0.234], [6.475, 4.596, 6.528], [10.049, 1.9, 7.963], [2.074, 2.916, 2.868], [10.332, 0.037, 2.918], [2.827, 8.187, 10.401], [8.18, 10.69, 10.304], [9.211, 3.238, 1.511], [6.829, 2.982, 9.881], [3.805, 9.46, 7.629], [5.4, 6.657, 3.334], [0.619, 4.532, 6.143], [8.281, 2.244, 4.918], [1.823, 4.789, 10.656], [10.496, 8.372, 0.677], [5.034, 1.058, 5.31], [4.724, 0.565, 10.715], [5.781, 2.931, 2.723], [2.768, 9.789, 3.063], [3.533, 6.165, 6.077], [1.352, 1.125, 10.68], [2.724, 2.63, 7.953], [1.505, 0.698, 5.62], [0.196, 7.784, 5.126], [8.373, 7.535, 8.106], [0.461, 9.495, 8.302]]}}, "run_times": ["melt and quench on the learned potential PET-MAD-S 1.6 (with VASP's single points, to correct its pressure), 6 runs (99 to 102 atoms): 4,389 to 7,127 s each on 4 vCPUs (AMD EPYC, Intel Xeon).", "r²SCAN+rVV10 relaxation in VASP, 6 runs (99 to 102 atoms): 283 to 788 s each on 16 vCPUs (AMD EPYC, Intel Xeon).", "r²SCAN response to a field in VASP, 4 runs (99 to 102 atoms): 1,019 to 4,152 s each on 16 vCPUs (AMD EPYC, Intel Xeon).", "r²SCAN+rVV10 force constants in VASP, 4 runs (99 to 102 atoms): 545 to 975 s each on 16 vCPUs (AMD EPYC).", "r²SCAN+rVV10 elastic constants in VASP, 6 runs (99 to 102 atoms): 671 to 5,325 s each on 16 vCPUs (AMD EPYC, Intel Xeon).", "HSE06 levels in VASP, 4 runs (99 to 102 atoms): 282 to 340 s each on 16 vCPUs (AMD EPYC).", "r²SCAN optical spectrum in VASP, 4 runs (99 to 102 atoms): 552 to 1,048 s each on 16 vCPUs (AMD EPYC, Intel Xeon)."]}